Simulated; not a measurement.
{"formula": "CeAl4", "space_group": "I4/mmm", "property": "magnetic moments under pressure", "method": {"name": "r²SCAN, from cells of slightly less and more volume with the shape and atoms relaxed, at 0 K", "program": "dft", "known_error": "In our tests of r²SCAN on three strongly magnetic metals, the net moment's fall with pressure was within 12% of the measured one in two of them, but three times too small in YFe₂, and in 29 crystals whose d ln m/d ln V was 1 or more, another meta-GGA found no magnetic order in half, and typically differed by a factor of two in the rest."}, "notes": ["The remaining notes are on the crystal's structure and ground state.", "r²SCAN leaves the 4f electron of trivalent Ce at the Fermi level, which can make an insulator a metal. A partly filled 4f shell has several states in r²SCAN, and a calculation can end in one that is up to 0.1 eV per atom above the lowest.", "r²SCAN can give a metal moments that are too large, or that the real one lacks, and can choose the wrong order."], "caution": "The crystal's structure or ground state is in some doubt; see the notes after the results.", "structure": {"cell": {"a": 4.292, "c": 11.174}, "sites": [["Ce", "2a", 0, 0, 0], ["Al", "4d", 0, 0.5, 0.25], ["Al", "4e", 0, 0, 0.3868]], "relaxed_in": "r²SCAN", "starting_structure": "a calculated one from the Materials Project"}, "values": {"log_moment_slope_with_log_volume": 1.35, "hydrostatic_bulk_modulus_GPa": 68.8}, "ground_state": {"method": "r²SCAN", "program": "dft", "energy_above_hull_meV_per_atom": 29, "magnetic_order": "ferromagnetic", "kind_of_order_is_decided_in_this_method": false}, "notes_on_the_results": {"notes": ["With 2% less and more volume (steps of 0.02 in ln V), and the shape and atoms relaxed, in the same magnetic order, the pressure changes by +1.44 and −1.32 GPa, which is a bulk modulus of 68.8 GPa. Each 1% of volume changes a by 0.43% and c by 0.13%.", "The integral of the spin density's size, which is 0.24 μB per atom, changes by −2.57% when squeezed and by +2.81% when stretched, so d ln m/d ln V is 1.35. The net moment changes by −0.030 and +0.033 μB per formula unit.", "The remaining notes are on the crystal's structure and ground state.", "Another structure of this formula, one built by analogy with a form of SmAl₄, in space group Imma, lies 8 meV per atom below the crystal.", "The magnetic order is undecided, since the lowest states are too close to rank with confidence."]}, "run_times": {"this_property": ["r²SCAN relaxation in a fixed cell, 5 runs (5 atoms, 864 k-points, spin-polarised): from 16 s (1 step) to 26 s (3 steps) on 16 vCPUs (AMD EPYC), summing to 1.8 min."]}}